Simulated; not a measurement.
{"formula": "V2PtN", "space_group": "P6_3/mmc", "property": "optical response and colour of a metal", "method": {"name": "r²SCAN", "program": "dft", "known_error": "In our tests on 21 metals, its reflectance near 633 nm missed the measured one by 4 percentage points in the median, but by 19 to 28 in copper, TiN and AuAl₂, and in an earlier test by 38 in VN."}, "notes": ["The spectrum is that of independent particles, without local fields or spin–orbit coupling. The free electrons' damping isn't calculated, but taken as 0.1 eV. The transitions between bands are smeared by 0.1 eV, and their lifetimes, which would smooth peaks and dips, are left out.", "A reflectance is a flat surface's at normal incidence, and the colour is that of its mirror reflection in daylight. They and ε are means over polarisations. The film is free-standing and has that mean ε, and the sunlight is AM1.5G. The sphere is far smaller than the wavelength, and a value for a range is a mean over photon energy. The dip is the lowest clear local minimum from 390 to 750 nm, and its place is only rough.", "These are the figures of the magnetic order that is given, and can change much with that order. The plasma energy and colour can be far off if the moments are false.", "The lowest plasmon is taken as the first energy at which ε₁ rises through zero with an ε₂ under 2, or under 5 if that zero is sharp. The strongest peak of energy loss can lie far higher. Over 8 eV ε₁ often grazes zero, so the plasmon can be many eV wide, and another zero could have counted. Its energy hasn't been tested against measurement."], "caution": "The crystal's structure or ground state is in some doubt; see the notes after the results.", "values": {"unscreened_plasma_energy_of_free_electrons_eV": 4.77, "least_unscreened_plasma_energy_over_polarisations_eV": 4.04, "polarisation_of_plasmon_and_onset": "across c", "lowest_plasmon_eV": 11.81, "interband_onset_eV": null, "reflectance_percent": {"450 nm": 56, "550 nm": 69, "633 nm": 65, "650 nm": 62}, "permittivity_at_633_nm": {"ε1": 0.24, "ε2": 42}, "dip_in_reflectance": {"wavelength_nm": 690, "reflectance_percent": 60}, "interband_ε2": {"0.5 eV": 63, "0.75 eV": 63, "1 eV": 49, "1.25 eV": 41, "1.5 eV": 36, "2 eV": 43, "3 eV": 16, "5 eV": 9.7}, "colour_CIELAB": {"L*": 86, "a*": -4, "b*": 9, "C*": 10}, "sunlight_absorbed_by_an_opaque_piece_percent": 35, "daylight_through_a_10_nm_film_percent": 14, "width_of_hyperbolic_range_eV": 0.0, "absorption_of_a_small_sphere_in_water_um2_per_um3": {"400 to 700 nm": 12, "700 to 1350 nm": 3.7}, "mean_interband_ε2_from_800_to_2500_nm": 51}, "structure": {"cell": {"a": 2.883, "c": 12.875}, "sites": [["V", "4f", "1/3", "2/3", 0.583], ["Pt", "2c", "1/3", "2/3", 0.25], ["N", "2a", 0, 0, 0]], "relaxed_in": "r²SCAN", "starting_structure": "a calculated one, made by putting other elements into a structure from the Materials Project or the Crystallography Open Database and relaxing it with the learned potential PET-OMat"}, "ground_state": {"method": "r²SCAN", "program": "dft", "energy_above_hull_meV_per_atom": 71, "magnetic_order": "antiferromagnetic", "kind_of_order_is_decided_in_this_method": false}, "notes_on_the_results": {"notes": ["The free electrons' plasma energy is 4.77 eV (5.1 across c and 4.0 along c). The plasmon is given for light polarised across c, where the crystal conducts best. That polarisation's ε₁ first rises through zero at 1.63 eV, but with an ε₂ of 32 that is too damped to count as a plasmon. The lowest zero that is sharp, or has little loss, is the plasmon at 11.81 eV.", "For light polarised across c, the ε₂ of the transitions between bands is already over 1 at 0.3 eV, the lowest energy that is looked at, so no onset is given. A clear window, in which it stays under 1 just above the plasmon, is looked for only where the plasmon lies under 5 eV.", "At 633 nm, by axis, ε is 2.0 + 42i across c and −3.3 + 43i along c. Depending on the polarisation, it reflects 64% across c and 66% along c, a contrast of 2 points.", "The absorption of a small sphere of it in water has no strong, clear peak between 0.5 and 5 eV, but rises to 53 μm² per μm³ by 5 eV. The sphere's plasmon needs ε₁ near −3.5 and a small ε₂.", "From 1.08 eV to 1.48 eV, ε₁ is negative for one polarisation and positive for another, and that is the widest of several such stretches. But to count as hyperbolic it has to be larger in size than ε₂ in both, and no such range is 0.05 eV wide. Within that stretch it comes nearest at 1.28 eV, where ε is −6.1 + 42i across c and 4.7 + 42i along c.", "The remaining notes are on the crystal's structure and ground state.", "The magnetic order is undecided, since the lowest states are too close to rank with confidence. DFT often gives a metal weak moments that the real one lacks, so this one's may not be real."]}, "run_times": {"this_property": ["r²SCAN single point with independent-particle optics (8 atoms, 1,156 k-points, 113 bands, k·p interpolation between the k-points, spin-polarised): 3.3 min on 4 vCPUs (AMD EPYC)."]}}